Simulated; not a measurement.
{"title": "Selective deposition: HfCp(OMe)₃ [(cyclopentadienyl)trimethoxohafnium] on a layer of the inhibitor Hacac [acetylacetone (enol)] on bare W(110)", "layer": {"each_molecule_binds_by": "Hacac → C₅H₇O₂* + ½ H₂", "molecules_in_the_full_cell": 4, "molecules_per_nm2": 2.7, "note": "The layer is taken as given here, whether or not it would form and last at a process's temperature."}, "notation": "A star marks what is bound to the surface, and an inhibitor's group is written as its formula in square brackets.", "series": [{"series": "Selective deposition: HfCp(OMe)₃ [(cyclopentadienyl)trimethoxohafnium] on a layer of Hacac [acetylacetone (enol)] on each surface", "what_changes": "the surface"}, {"series": "Selective deposition: each precursor on a layer of Hacac [acetylacetone (enol)] on bare W(110)", "what_changes": "the precursor"}, {"series": "Selective deposition: HfCp(OMe)₃ [(cyclopentadienyl)trimethoxohafnium] on a layer of each inhibitor on bare W(110)", "what_changes": "the inhibitor"}], "method": {"slab": "The slab was cut from the bulk crystal, with 4 atomic layers. The lowest 2 are held at the bulk's places. Its pattern was then repeated in a wider cell. Learned potentials proposed the layer's packing. For this record DFT relaxed all but the 42 held atoms of the slab's 140 (W₈₄C₂₀H₂₈O₈), in a periodic cell of 12.94 by 12.94 Å at 118° (1.48 nm²) that is 30 Å high. Those atoms and that height are the full layer's.", "dft": "Plane-wave PAW DFT, with a cutoff of 540 eV (around which the plane waves fade out), a 2×2 mesh of k-points shifted from Γ by 0.5 and 0.5 of a step, Gaussian smearing of 0.2 eV and a dipole correction. Each gas is one molecule in a box, at the same cutoff. Structures were converged on r²SCAN+rVV10's own forces, to 0.05 eV/Å, or at worst 0.1, unless a doubt says otherwise, by our optimiser, in which a learned potential only chooses the next point. Each energy is then a single point with a search for lower electronic states, magnetic ones included. The values in optB88-vdW and rev-vdW-DF2 are such single points on r²SCAN+rVV10's structures, and not those methods' own minima or saddles.", "search": "The structures were proposed by the potential PET-MAD (PET-MAD-S 1.6, learned from r²SCAN without spin), with D3(BJ) added. For binding, the whole precursor was dropped on the layer from up to 32 starts, and the lowest were briefly annealed with the layer. A reaction's own start counts as bound too, unless the potential's way in to it has a hump that would hinder it. A lower start behind such a hump is noted, or listed as a reaction if it binds by over 1.8 eV. Each search's energies count from the lowest, in DFT, of a few forms of the layer alone, among them any lower one that it had itself made. These reactions were searched, unless a note says otherwise: the sort that is fastest on the clean face and up to two others, at the roomiest places that the layer leaves, and the likeliest of a few sorts of attack on the inhibitor. For each, the precursor was lowered into the layer from up to 32 starts, held with its bonds half made, and annealed. The lowest structures were climbed to saddles, or scanned along those bonds. Where the top was low, the precursor was also drawn back out by stages, to look for a higher point on its way in. DFT then converged the best path's top and its products, but didn't follow the path between them. A saddle has a negative curvature in DFT along the reacting bonds, and may have soft unstable motions besides. Where none was reached, the top is a structure that springs held, without the springs' energy, which can lie above or below the true saddle. Where the way in has a top too, the values are for the one whose free energy at 500 K is estimated to be higher, and each rate takes whichever is higher by its own method and temperature. A second learned potential also annealed some of the best structures, and its structure is used where DFT found that clearly lower. A lower pose or path, or another reaction altogether, may exist.", "states": "All of these are r²SCAN+rVV10's, unless a key names another method. An atom's number is its place in the cell, and a bonded neighbour is any atom within about 1.3 times the sum of the covalent radii, which at a saddle can be a mere contact. Energies count from the surface before the step, with any arriving gas far away. The dipole is the whole cell's, and is positive where its positive end is on top. The room above a site is the mean distance to the inhibitors' nearest heavy atom from points 1.5, 3 and 4.5 Å above it, each counted up to 6 Å. Positions are those of the precursor and the atoms that hold it, with the vacuum along +z.", "rates": "Rates are by transition-state theory, from each named method's energies on r²SCAN+rVV10's structures, with a value for each temperature. The spread is the range of the methods' logarithms. rev-vdW-DF2 and optB88-vdW are close kin, so their agreement shows little. Gases are ideal, with their translation, rigid rotation, symmetry number and spin. Estimated vibrations come from a rule of ours, which turns a gas's rigid motions into soft vibrations and is fitted to calculated ones, so their prefactors are only typical ones. On 919 calculated states, most of them outside that fit, it misses the free energy's thermal part by 12% on average (about 13-fold in a rate at 280 °C), and by far more with bulky ligands, so it's shifted to match a like calculated state where there is one. For a bulky precursor that is bonded or reacting on an insulator's layer, that shift instead comes from fits of ours to how tightly its structure is held, made on about 4,000 calculated states. With each face left out in turn, they miss those states' thermal part by 5% on average (about threefold in a rate at 250 °C). They're less sure in the most crowded states, and at a top that is no saddle. On a conductor's layer the same fits are used, and are less sure, since they were made on insulators. They're corrected there by half of their mean miss on the clean face, for that precursor or else for others. Every site is taken to cover 0.2 nm², to match the calculated one, to ignore its neighbours and to trap each molecule that strikes it while it's empty. Desorption follows from that by detailed balance. “At once” marks a constant over kT/h, about 10¹³ s⁻¹, where this theory fails and no spread is given. A reaction's rate is how fast an unreacted site is converted for good, if that were its only reaction. A product can fall back until its by-product leaves, or until a further step uses it up, which is assumed to take a second. Only the time that a site spends unreacted is counted, so a rate can exceed that step's. An H atom that splits off an arriving molecule on a metal is assumed not to return. The rate includes the wait for a molecule, so it can't exceed the collisions, and methods that all reach that limit may still differ on the barrier. Tunnelling, other conformers and a weakly bound molecule's free gliding are left out, so the spread isn't the whole error. These are single steps on an ideal face, and not rates of growth."}, "known_errors": ["This method's transition states missed our check against measurements: r²SCAN+rVV10 put 18 of 19, mostly of small molecules on silicon and metals, lower against the gas than experiments do, and was off by 0.38 eV on average (76% of their mean size, or 3.7 decades in a rate at 250 °C), and rev-vdW-DF2 by 0.30 eV (59%). A second check judged r²SCAN+rVV10's mean errors by pass marks that we fixed beforehand. Its measurements are mostly of small molecules, and its desorptions mostly of weakly bound ones, near 200 K. The 55 free-energy barriers to desorption from metals were 22% off, mostly too high, which passes, but is no better than guessing one value for all (rev-vdW-DF2 was 30% off, mostly too low, and misses). Without Au and Ag r²SCAN+rVV10's error is 32%, which would miss. The 31 on bare oxides and graphite were 18% off, which passes (rev-vdW-DF2 was 29% off, and misses). The 20 prefactors of desorption were 1.5 decades off, mostly too high, which only just passes, but is no better than guessing one value for all. The 16 free-energy barriers to a first reaction on metals were 26% off, mostly too low, which misses (rev-vdW-DF2 was 26% off, mostly too low, and misses). The 14 free-energy barriers to a layer's decomposition on metals were 51% off, mostly too high, which misses, and is no better than guessing one value for all (rev-vdW-DF2 was 50% off, and misses). The worst was four times too high, in a perfect layer that left its fragments no free site, and 3 more layers gave no value. The 10 chances that a precursor reacts at a collision were 4.2 decades off, too high in 8, which misses, and is no better than guessing one value for all (rev-vdW-DF2 was 4.0 decades off, too high in 8, and misses). About half of those references are our estimates from the dose that saturates a face, whereas the calculation is for its best site. The 12 chances that H₂ or CH₄ reacts at a collision with a metal were 1.6 decades off, too high in 12, which passes (rev-vdW-DF2 was 1.0 decades off, too high in 10, and passes). The 43 full layers' densities were 27% off, which misses. On metals the outcome was right for 42 of 43 molecules that react on heating, and 18 of 27 that leave whole, which misses. Another 5 of its slowest cases hadn't ended. No rate was checked for a precursor of Mo, Ru or Hf, on a native oxide, or for any precursor on a layer.", "The layer is one packing in a small periodic cell, on an ideal slab, and a missing molecule repeats in every cell. A real layer has a range of gaps, and boundaries and dirt, and can spread aside to make room. A co-reactant can also change it, as by hydrolysing a silane's remaining ligands. So these numbers don't say whether a real film grows. No barrier in a layer has been checked against a measurement.", "Forty cases on layers were searched again, from another seed and with twice the effort. In r²SCAN+rVV10, 76 bound states moved by 0.06 eV on average (5% of the binding), and three were lower by 0.2 to 0.9 eV. 126 reactions' tops moved by 0.15 eV (13% of their mean distance from the gas's level): 12 were lower by 0.2 to 1.3 eV, and 14 higher by 0.2 to 1.0. So the fastest rate at 250 °C moved over a hundredfold on 17 of 75 faces. Both searches share their potentials and their rules for sites, and can miss the same path.", "Outside the rates, energies are electronic ones, extrapolated to no smearing, with no zero-point, thermal or entropy terms and no spin–orbit coupling. They hold for this slab and coverage, and the slab's size wasn't varied for this case.", "These are calculated steps on ideal slabs, and no forecast of whether or where a film grows, even where the methods agree. A rule that we built on such steps called 22 of 50 published cases of selective deposition rightly (44%), where always saying “no selectivity” gets 25."], "on_the_full_layer": {"the_layer_alone": {"room_above_the_roomiest_site_Å": 2.2, "work_function_eV": 3.41, "dipole_e_Å": 1.35}, "binding": {"value": {"quantity": "adsorption energy of the whole precursor, which is negative where it binds", "eV": {"r²SCAN+rVV10": -0.66, "optB88-vdW": -0.78, "rev-vdW-DF2": -0.55}, "agreement": "The slab's 3 methods with dispersion agree on the sign, and span 0.23 eV, or 35% of r²SCAN+rVV10's value."}, "held_by": "no bond or hydrogen bond, going by distances", "shortest_distances_Å": {"its Hf to an inhibitor's H": 2.91}, "height_of_its_Hf_above_the_undisturbed_layer's_highest_heavy_atom_Å": 3.4, "bader_charge_of_the_bound_molecule_e": 0.0}, "reactions": [{"sort": "scission of one of its C–H bonds", "equation": "HfCp(OMe)₃ → C₈H₁₃HfO₃* + H*, by C–H scission", "outcome": "DFT converged a saddle, which in the learned potential leads from the whole precursor to the products. On the way in between the inhibitors, the potential found no hump that lay above both its own top of the reaction and a level 1.1 eV under the gas.", "values": [{"quantity": "energy of the saddle, from the layer and the gas apart", "eV": {"r²SCAN+rVV10": 0.75, "optB88-vdW": 0.86, "rev-vdW-DF2": 0.96}, "agreement": "The slab's 3 methods with dispersion agree on the sign, and span 0.21 eV, or 28% of r²SCAN+rVV10's value."}, {"quantity": "barrier, from the bound precursor to the saddle", "eV": {"r²SCAN+rVV10": 1.42, "optB88-vdW": 1.64, "rev-vdW-DF2": 1.51}, "agreement": "The slab's 3 methods with dispersion span 0.22 eV, or 15% of r²SCAN+rVV10's value."}, {"quantity": "that top less the same reaction's on the clean face, each from its own reactants apart, in its own cell and at its own best site, which needn't be the same one", "eV": {"r²SCAN+rVV10": 4.05, "optB88-vdW": 3.29, "rev-vdW-DF2": 3.63}, "agreement": "The slab's 3 methods with dispersion agree on the sign, and span 0.76 eV, or 19% of r²SCAN+rVV10's value."}, {"quantity": "reaction energy with all the products on the surface, from the layer and the gas apart", "eV": {"r²SCAN+rVV10": 0.03, "optB88-vdW": 0.24, "rev-vdW-DF2": 0.35}, "agreement": "The slab's 3 methods with dispersion agree on the sign, and span 0.32 eV."}], "states": [{"state": "the reaction's top", "energy_eV": 0.75, "lengths_Å": {"C152–H154": 1.54, "H154–W71": 2.24, "C152–W66": 2.23}, "height_of_its_Hf_above_the_undisturbed_layer's_highest_heavy_atom_Å": 1.9, "bonded_neighbours_Å": {"W66": "H154 1.81, H156 1.97, C152 2.23, 10 W at 2.70 to 3.19", "W71": "O133 2.24, 10 W at 2.66 to 3.22", "C152": "H155 1.09, H156 1.19, O153 1.35, W66 2.23", "H154": "W66 1.81"}, "bader_charges_e": {"W66": 0.33, "W71": 0.28, "C152": 0.4, "H154": -0.16}, "work_function_eV": 2.86, "dipole_e_Å": 1.79}, {"state": "the products on the surface", "energy_eV": 0.03, "lengths_Å": {"C152–H154": 2.36, "H154–W71": 1.92, "C152–W66": 2.12}, "height_of_its_Hf_above_the_undisturbed_layer's_highest_heavy_atom_Å": 1.8, "bonded_neighbours_Å": {"W66": "H156 1.89, H154 1.94, C152 2.12, 10 W at 2.75 to 3.22", "W71": "H154 1.92, O133 2.24, 10 W at 2.65 to 3.22", "C152": "H155 1.09, H156 1.32, O153 1.35, W66 2.12", "H154": "W71 1.92, W66 1.94, W65 1.98"}, "bader_charges_e": {"W66": 0.52, "W71": 0.36, "C152": 0.32, "H154": -0.45}, "work_function_eV": 2.87, "dipole_e_Å": 1.79}], "positions_Å": {"the reaction's top": "W66 -0.54 8.11 12.75; W71 1.91 9.28 12.68; Hf141 -0.08 6.92 17.94; C142 -2.24 8.21 18.07; C143 -2.51 6.93 18.61; C144 -1.75 6.78 19.80; C145 -1.02 7.98 20.00; C146 -1.32 8.86 18.93; H147 -2.66 8.61 17.16; H148 -3.17 6.19 18.18; H149 -1.73 5.91 20.43; H150 -0.33 8.17 20.81; H151 -0.91 9.84 18.79; C152 -0.72 7.90 14.97; O153 -0.10 7.24 15.98; H154 0.54 8.33 14.19; H155 -1.46 8.61 15.31; H156 -1.27 7.10 14.28; C157 2.35 8.83 18.84; O158 1.58 7.74 18.45; H159 2.66 9.42 17.97; H160 1.79 9.49 19.51; H161 3.25 8.49 19.37; C162 -0.03 3.71 18.46; O163 0.26 5.04 18.15; H164 0.85 3.21 18.86; H165 -0.35 3.17 17.56; H166 -0.84 3.64 19.20"}}, {"sort": "scission of its Hf–OMe bond", "equation": "HfCp(OMe)₃ → Hf(C₅H₅)(OMe)₂* + OMe*", "outcome": "DFT converged a saddle, which in the learned potential leads from the whole precursor to the products. On the way in between the inhibitors, the potential found no hump that lay above both its own top of the reaction and a level 1.1 eV under the gas.", "values": [{"quantity": "energy of the saddle, from the layer and the gas apart", "eV": {"r²SCAN+rVV10": 1.69, "optB88-vdW": 1.76, "rev-vdW-DF2": 2.0}, "agreement": "The slab's 3 methods with dispersion agree on the sign, and span 0.31 eV, or 18% of r²SCAN+rVV10's value."}, {"quantity": "barrier, from the bound precursor to the saddle", "eV": {"r²SCAN+rVV10": 2.36, "optB88-vdW": 2.55, "rev-vdW-DF2": 2.54}, "agreement": "The slab's 3 methods with dispersion span 0.19 eV, or 8% of r²SCAN+rVV10's value."}, {"quantity": "that top less the same reaction's on the clean face, each from its own reactants apart, in its own cell and at its own best site, which needn't be the same one", "eV": {"r²SCAN+rVV10": 5.0, "optB88-vdW": 4.58, "rev-vdW-DF2": 4.77}, "agreement": "The slab's 3 methods with dispersion agree on the sign, and span 0.42 eV, or 8% of r²SCAN+rVV10's value."}, {"quantity": "reaction energy with all the products on the surface, from the layer and the gas apart", "eV": {"r²SCAN+rVV10": 0.43, "optB88-vdW": 0.39, "rev-vdW-DF2": 0.69}, "agreement": "The slab's 3 methods with dispersion agree on the sign, and span 0.30 eV, or 70% of r²SCAN+rVV10's value."}], "states": [{"state": "the reaction's top", "energy_eV": 1.69, "lengths_Å": {"Hf141–O158": 2.68, "Hf141–W71": 4.3, "O158–W71": 2.12}, "height_of_its_Hf_above_the_undisturbed_layer's_highest_heavy_atom_Å": 1.0, "bonded_neighbours_Å": {"W71": "O158 2.12, 10 W at 2.70 to 3.29", "Hf141": "O153 1.92, O163 1.96, O133 2.05, O158 2.68, C144 2.57, C145 2.59, C143 2.62, C146 2.65, C142 2.68", "O158": "C157 1.38, W71 2.12, Hf141 2.68"}, "bader_charges_e": {"W71": 0.36, "Hf141": 2.54, "O158": -1.2}, "work_function_eV": 3.24, "dipole_e_Å": 1.49}, {"state": "the products on the surface", "energy_eV": 0.43, "lengths_Å": {"Hf141–O158": 4.65, "Hf141–W71": 5.24, "O158–W71": 2.13}, "height_of_its_Hf_above_the_undisturbed_layer's_highest_heavy_atom_Å": 1.5, "bonded_neighbours_Å": {"W71": "O158 2.13, 10 W at 2.59 to 3.22", "Hf141": "O163 1.92, O153 1.93, O133 1.96, C144 2.52, C145 2.53, C143 2.54, C142 2.54, C146 2.54", "O158": "C157 1.44, W71 2.13, W66 2.17, W65 2.25"}, "bader_charges_e": {"W71": 0.19, "Hf141": 2.51, "O158": -1.22}, "work_function_eV": 3.02, "dipole_e_Å": 1.66}]}, {"sort": "an attack at the O that anchors the inhibitor, with a ligand going to the face's W", "equation": "[C₅H₇O₂]* + HfCp(OMe)₃ → OMe* + [C₅H₇O₂]Hf(C₅H₅)(OMe)₂*"}], "not_searched": ["The clean face's reaction HfCp(OMe)₃ → Hf(OMe)₃* + C₅H₅* wasn't searched here."], "rates": {"celsius": [150, 250, 350], "gas_pressure_Pa": 10, "log10_collisions_with_a_site_per_second": [4.1, 4.1, 4.1], "the_whole_molecule": {"vibrations": "estimated", "entropy_of_adsorption_J_per_mol_K_at_250_C_and_1_bar": -200, "desorption": {"log10_prefactor_per_second_at_250_C": 18.3, "arrhenius_activation_energy_eV_at_250_C": {"r²SCAN+rVV10": 0.55, "optB88-vdW": 0.67}, "log10_rate_constant_per_second": {"r²SCAN+rVV10": [11.7, 13.0, "at once"], "rev-vdW-DF2": ["at once", "at once", "at once"], "optB88-vdW": [10.3, 11.9, 12.9]}}, "log10_share_of_sites_taken_if_it_did_not_react": {"r²SCAN+rVV10": [-7.6, -8.9, -9.8], "rev-vdW-DF2": [-9.0, -10.1, -10.8], "optB88-vdW": [-6.2, -7.8, -8.8], "spread": [2.8, 2.3, 2.0]}}, "reactions": [{"equation": "HfCp(OMe)₃ → C₈H₁₃HfO₃* + H*, by C–H scission", "note": "By r²SCAN+rVV10 at 150 °C its H could return within a second, so its rate holds only if that H is carried off.", "vibrations": "estimated", "over_its_transition_state_from_the_bound_molecule": {"log10_prefactor_per_second_at_250_C": 8.2, "arrhenius_activation_energy_eV_at_250_C": {"r²SCAN+rVV10": 1.25, "rev-vdW-DF2": 1.34, "optB88-vdW": 1.47}, "log10_rate_constant_per_second": {"r²SCAN+rVV10": [-6.6, -3.8, -1.8], "rev-vdW-DF2": [-7.7, -4.7, -2.6], "optB88-vdW": [-9.3, -5.9, -3.7], "spread": [2.7, 2.1, 1.9]}}, "log10_reverse_rate_constant_per_second": {"r²SCAN+rVV10": [4.0, 5.7, 6.9], "rev-vdW-DF2": [5.2, 6.7, 7.7], "optB88-vdW": [5.1, 6.6, 7.7], "spread": [1.2, 1.0, 0.8]}, "log10_chance_that_a_colliding_molecule_reacts_before_it_leaves": {"r²SCAN+rVV10": [-18.3, -16.8, -15.7], "rev-vdW-DF2": [-20.9, -18.8, -17.4], "optB88-vdW": [-19.6, -17.8, -16.6], "spread": [2.6, 2.0, 1.7]}, "log10_rate_per_site_per_second_if_it_were_the_only_reaction": {"r²SCAN+rVV10": [-14.2, -12.7, -11.6], "rev-vdW-DF2": [-16.7, -14.8, -13.4], "optB88-vdW": [-15.5, -13.7, -12.5], "spread": [2.5, 2.1, 1.8]}}, {"equation": "HfCp(OMe)₃ → Hf(C₅H₅)(OMe)₂* + OMe*", "note": "By r²SCAN+rVV10 at 350 °C its product mostly falls back, so its rate rests on the assumed further step, and would be higher if that is quicker.", "vibrations": "estimated", "over_its_transition_state_from_the_bound_molecule": {"log10_prefactor_per_second_at_250_C": 6.9, "log10_rate_constant_per_second": {"r²SCAN+rVV10": [-20.7, -15.5, -11.9], "rev-vdW-DF2": [-22.9, -17.2, -13.4], "optB88-vdW": [-23.0, -17.3, -13.4], "spread": [2.3, 1.8, 1.5]}}, "log10_rate_per_site_per_second_if_it_were_the_only_reaction": {"r²SCAN+rVV10": [-28.3, -24.6, -23.3], "rev-vdW-DF2": [-32.0, -27.4, -25.4], "optB88-vdW": [-29.2, -25.1, -23.1], "spread": [3.7, 2.8, 2.3]}}, {"equation": "[C₅H₇O₂]* + HfCp(OMe)₃ → OMe* + [C₅H₇O₂]Hf(C₅H₅)(OMe)₂*, where the inhibitor's group is in square brackets", "note": "By r²SCAN+rVV10 at 250 °C its product mostly falls back, so its rate rests on the assumed further step, and would be higher if that is quicker.", "vibrations": "estimated", "over_its_transition_state_from_the_bound_molecule": {"log10_prefactor_per_second_at_250_C": 6.8, "log10_rate_constant_per_second": {"r²SCAN+rVV10": [-19.4, -14.4, -11.0], "rev-vdW-DF2": [-21.7, -16.2, -12.5], "optB88-vdW": [-21.6, -16.2, -12.5], "spread": [2.3, 1.8, 1.5]}}, "log10_rate_per_site_per_second_if_it_were_the_only_reaction": {"r²SCAN+rVV10": [-27.4, -25.7, -24.6], "rev-vdW-DF2": [-30.8, -28.2, -26.7], "optB88-vdW": [-27.9, -25.8, -24.7], "spread": [3.4, 2.5, 2.1]}}]}}, "on_the_layer_with_one_molecule_missing": {"the_layer_alone": {"room_above_the_roomiest_site_Å": 3.9, "work_function_eV": 3.65, "dipole_e_Å": 1.14}, "binding": {"value": {"quantity": "adsorption energy of the whole precursor, which is negative where it binds", "eV": {"r²SCAN+rVV10": -2.23, "optB88-vdW": -1.88, "rev-vdW-DF2": -1.88}, "agreement": "The slab's 3 methods with dispersion agree on the sign, and span 0.35 eV, or 16% of r²SCAN+rVV10's value."}, "held_by": "bonding of its C to the face's W", "shortest_distances_Å": {"its C to the face's W": 2.18}, "height_of_its_Hf_above_the_undisturbed_layer's_highest_heavy_atom_Å": 0.9, "bader_charge_of_the_bound_molecule_e": -1.15}, "reactions": [{"sort": "scission of one of its C–H bonds", "equation": "HfCp(OMe)₃ → C₈H₁₃HfO₃* + H*, by C–H scission, where the product has changes beyond this equation (1 more C–H bond parted)"}], "not_searched": ["No further reaction was searched, since in the learned potential the precursor reacts freely with the face itself."], "rates": {"celsius": [150, 250, 350], "gas_pressure_Pa": 10, "log10_collisions_with_a_site_per_second": [4.1, 4.1, 4.1], "the_whole_molecule": {"vibrations": "estimated", "entropy_of_adsorption_J_per_mol_K_at_250_C_and_1_bar": -289, "desorption": {"log10_prefactor_per_second_at_250_C": 23.0, "arrhenius_activation_energy_eV_at_250_C": {"r²SCAN+rVV10": 2.14, "rev-vdW-DF2": 1.8, "optB88-vdW": 1.79}, "log10_rate_constant_per_second": {"r²SCAN+rVV10": [-2.5, 2.4, 5.7], "rev-vdW-DF2": [1.6, 5.7, 8.4], "optB88-vdW": [1.7, 5.8, 8.5], "spread": [4.2, 3.4, 2.8]}}, "log10_share_of_sites_taken_if_it_did_not_react": {"r²SCAN+rVV10": [0.0, 0.0, -1.6], "rev-vdW-DF2": [0.0, -1.6, -4.4], "optB88-vdW": [0.0, -1.7, -4.4], "spread": [0.0, 1.7, 2.8]}}, "reactions": [{"equation": "HfCp(OMe)₃ → C₈H₁₃HfO₃* + H*, by C–H scission, where the product has changes beyond this equation (1 more C–H bond parted)"}]}}, "run_times": ["annealing of the layer with the learned potential PET-MAD and D3(BJ), 2 runs (126 to 140 atoms): 385 to 416 s each on 16 vCPUs (AMD EPYC).", "search for the precursor's poses on the layer with the learned potential PET-MAD and D3(BJ), 2 runs (152 to 166 atoms): 986 to 1,307 s each on 16 vCPUs (AMD EPYC).", "search for the precursor's reaction in the layer with the learned potential PET-MAD and D3(BJ), 4 runs (152 to 166 atoms): 1,767 to 4,461 s each on 16 vCPUs (AMD EPYC, Intel Xeon).", "r²SCAN+rVV10 relaxation of a molecule in the DFT code, with the learned potential PET-MAD choosing the steps (26 atoms): 70 s on 16 vCPUs (AMD EPYC).", "r²SCAN+rVV10 single point of a molecule in the DFT code, with a search for lower electronic states (26 atoms): 55 s on 16 vCPUs (AMD EPYC).", "r²SCAN+rVV10 relaxation, with the learned potential PET-MAD choosing the steps, 14 runs (126 to 166 atoms): 63 to 905 s each on 16 vCPUs (AMD EPYC, Intel Xeon).", "anneals by molecular dynamics, and relaxations with a learned potential, and not DFT, 9 runs (152 to 166 atoms): 113 to 210 s each on one shared H100.", "r²SCAN+rVV10 single point, with a search for lower electronic states, 12 runs (126 to 166 atoms): 994 to 2,440 s each on 16 vCPUs (AMD EPYC, Intel Xeon).", "r²SCAN+rVV10 search for a saddle in the DFT code, with the learned potential PET-MAD choosing the steps, 7 runs (152 to 166 atoms): 458 to 3,037 s each on 16 vCPUs (AMD EPYC, Intel Xeon).", "rev-vdW-DF2 single point, with a search for lower electronic states, 12 runs (126 to 166 atoms): 392 to 2,180 s each on 16 vCPUs (AMD EPYC, Intel Xeon).", "optB88-vdW single point, with a search for lower electronic states, 12 runs (126 to 166 atoms): 438 to 2,614 s each on 16 vCPUs (AMD EPYC, Intel Xeon).", "rev-vdW-DF2 single point of a molecule in the DFT code, with a search for lower electronic states (26 atoms): 46 s on 16 vCPUs (AMD EPYC).", "optB88-vdW single point of a molecule in the DFT code, with a search for lower electronic states (26 atoms): 306 s on 16 vCPUs (Intel Xeon)."]}